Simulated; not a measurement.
{"formula": "Mg2CdZn2Se5", "space_group": "Imm2", "property": "second-order optical susceptibility", "method": {"name": "r²SCAN perturbation theory to third order, for the electrons at low frequency with the ions held, on the structure from r²SCAN+rVV10", "program": "The DFT code, with our own scripts for the figures over directions", "known_error": "In our tests on 17 crystals with gaps over 1.5 eV in r²SCAN, a main entry was typically 15% from the one measured with infrared light and at worst 3 times it, in NaNO₂, and small entries were far rougher."}, "notes": ["The response has local fields but no excitons, and keeps r²SCAN's own gap, which is about 2.0 eV on its k-mesh, though a mesh can miss the band edges.", "d is half of χ⁽²⁾, in Voigt's notation with x, y and z along a, b and c. Symmetry, and Kleinman's at low frequency, gives the entries that aren't listed, and all change sign in the inverted crystal.", "A powder's d is Kurtz and Perry's root mean square over orientations, which ignores phase matching. The largest d is a size, without its sign.", "A direction in square brackets is a lattice vector's.", "The remaining notes are on the crystal's structure and ground state.", "The gap in r²SCAN+rVV10 is typically 20 to 30% too narrow, by our tests."], "values": {"powder_d_pm_per_V": 11.2, "largest_d_with_pump_and_harmonic_polarised_alike_pm_per_V": 16.2, "light_polarised_for_that_d": "along [201]", "d_pm_per_V": {"d31": -14.0, "d32": 12.5, "d33": -0.11}, "refractive_indices_for_light_polarised": {"along a": 2.343, "along b": 2.318, "along c": 2.328}, "miller_ratio_pm_per_V": 0.129}, "structure": {"cell": {"a": 4.116, "b": 20.595, "c": 5.891}, "sites": [["Mg", "4d", 0, 0.2003, 0], ["Cd", "2a", 0, 0, 0.0048], ["Zn", "4d", 0, 0.4004, 0.0013], ["Se", "2b", 0, 0.5, 0.2265], ["Se", "4d", 0, 0.1029, 0.2705], ["Se", "4d", 0, 0.3035, 0.2442]], "relaxed_in": "r²SCAN+rVV10", "starting_structure": "a calculated one, made by putting other elements into a structure from the Materials Project or the Crystallography Open Database and relaxing it with the learned potential PET-OMat"}, "ground_state": {"method": "r²SCAN+rVV10", "program": "dft", "energy_above_hull_meV_per_atom": 21, "magnetic_order": "none"}, "notes_on_the_results": {"notes": ["Miller's ratio is the powder's d over the cube of the mean linear susceptibility. The run bounds its own numerical error at 0.01 pm/V in an entry of d."]}, "run_times": {"this_property": ["r²SCAN DFPT Raman tensors and χ⁽²⁾ with their ground state (10 atoms, 48 k-points, 384-point k-mesh for the density and further k-points of its own for the field's response): 5.7 min on 16 vCPUs (AMD EPYC)."]}}